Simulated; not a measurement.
{"formula": "V(PO4)F", "space_group": "P-1", "property": "effective masses", "method": {"name": "r²SCAN+U without spin–orbit coupling or phonons, as the bare bands' conductivity masses, averaged over each edge's carriers at 300 K", "program": "The DFT code and BoltzTraP2 26.3.1"}, "notes": ["A carrier's mass is the harmonic mean over directions.", "The distance to the next band is the least at one k-point, among the states within 0.1 eV of the edge.", "A density-of-states mass is that of one band with both spins which would hold as many carriers.", "The moments are held in their order, which a real crystal may have lost at 300 K. Another order, even of nearly the same energy, can halve or double a heavy mass.", "Values are capped at 50 mₑ. A heavier mass is only rough, and the interpolation's noise can make it far too light.", "These masses can depend strongly on the U, and with the same U two codes differed by a quarter in one of our tests. Real carriers in such a crystal may hop as small polarons, which are left out.", "Coordinates of k are in the reciprocal axes of the conventional cell.", "The remaining notes are on the crystal's structure and ground state.", "r²SCAN+U can choose the wrong magnetic order, or give one to a crystal that really has none.", "A U can give moments to a compound with one d electron that really has none, as it does the metal SrVO₃, and VO₂, whose ions really pair."], "caution": "Some of these results are doubtful; see the notes after them.", "structure": {"cell": {"a": 4.774, "b": 4.93, "c": 7.575, "alpha": 106.74, "beta": 91.8, "gamma": 113.82}, "sites": [["V", "1a", 0, 0, 0], ["V", "1b", 0, 0, 0.5], ["P", "2i", 0.3925, 0.7442, 0.196], ["O", "2i", 0.2409, 0.0863, 0.7707], ["O", "2i", 0.2524, 0.7943, 0.0315], ["O", "2i", 0.2762, 0.859, 0.3699], ["O", "2i", 0.2997, 0.3865, 0.1469], ["F", "2i", 0.2264, 0.3877, 0.519]], "relaxed_in": "r²SCAN+U (U = 1 eV on V)", "starting_structure": "a calculated one from the Alexandria database"}, "values": {"electron_mass_mₑ": 3.9, "electron_masses_by_direction_mₑ": {"at 4° from [110]": 1.6, "at 12° from [1−10]": 8.2, "at 10° from the normal to the ab plane": "over 50"}, "electron_density_of_states_mass_mₑ": 4.0, "effective_density_of_conduction_states_at_300_K_per_cm3": 2e+20, "conduction_bottom_at": "zone-boundary point k = (0.5, −0.5, 0)", "distance_to_the_next_conduction_band_of_its_spin_eV": 0.15, "distance_to_the_conduction_bottom_of_the_other_spin_eV": 0.88, "hole_mass_mₑ": 8.0, "hole_masses_by_direction_mₑ": {"at 26° from a": 4.2, "at 8° from [10−1]": 7.8, "normal to the ac plane": "over 50"}, "hole_density_of_states_mass_mₑ": 8.3, "effective_density_of_valence_states_at_300_K_per_cm3": 6e+20, "valence_top_at": "near k = (−0.58, 0.22, 0.16)", "distance_to_the_next_valence_band_of_its_spin_eV": 0.27, "distance_to_the_valence_top_of_the_other_spin_eV": 0.9}, "ground_state": {"method": "r²SCAN+U", "program": "dft", "energy_above_hull_meV_per_atom": 86, "magnetic_order": "ferromagnetic", "kind_of_order_is_decided_in_this_method": false}, "notes_on_the_results": {"notes": ["Electrons, whose edge lies at the zone-boundary point k = (0.5, −0.5, 0): 1.61 mₑ at 4° from [110], 8.18 at 12° from [1−10] and 59 at 10° from the normal to the ab plane, with a harmonic mean of 3.95. Their density-of-states mass, that of one band with both spins which would hold as many carriers as all their valleys do, is 3.95 mₑ. At the edge's own wavevector, the next band of its spin lies 0.57 eV higher. Among the states within 0.1 eV of the edge, that vertical distance falls to about 0.15 eV. The other spin's edge lies about 0.88 eV higher.", "Holes, whose edge lies at a point near k = (−0.58, 0.22, 0.16): 4.23 mₑ at 26° from a, 7.82 at 8° from [10−1] and 87 normal to the ac plane, with a harmonic mean of 7.98. Their density-of-states mass, that of one band with both spins which would hold as many carriers as all their valleys do, is 8.30 mₑ. At the edge's own wavevector, the next band of its spin lies 0.56 eV lower. Among the states within 0.1 eV of the edge, that vertical distance falls to about 0.27 eV. The other spin's edge lies about 0.90 eV lower.", "The gap of these bands, 0.95 eV, is well under HSE06's, 2.45, but HSE06 can overstate the gaps of such compounds, so either may be the nearer.", "The remaining notes are on the crystal's structure and ground state.", "The crystal lies 86 meV per atom above another structure of this formula, one from the Materials Project in space group C2/c.", "The magnetic order is undecided, since the lowest states are too close to rank with confidence.", "The gap depends on the order: in r²SCAN+U and on the same k-points, another state, with opposed spins and no net moment, has a gap that is 0.19 eV wider."], "on_the_method": {"known_error": "We have no test on magnets or on bands as narrow as its electrons' and holes', whose masses depend strongly on the functional and the U, and whose real carriers often hop as small polarons."}}, "run_times": {"this_property": ["r²SCAN+U single point with band energies, 6 runs (14 atoms, 288 k-points, spin-polarised): from 16 s (bands at 151 k-points) to 43 s (bands at 320 k-points) on 16 vCPUs, summing to 2.4 min.", "BoltzTraP2, band interpolation and Boltzmann transport (14 atoms, 4 bands, 594 irreducible k-points): 12 s on 4 vCPUs (AMD EPYC).", "Together these used 40 vCPU-minutes."]}}